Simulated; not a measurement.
{"material": "amorphous Hf₅₅Sr₄₅ oxide", "family": "amorphous high-κ oxides", "design": {"base": "Hf", "second": "Sr", "second_percent": 45, "third": null, "third_percent": 0, "fourth": null, "fourth_percent": 0, "nitrogen": 0}, "nominal_atomic_percent": {"Hf": 21.57, "O": 60.78, "Sr": 17.65}, "method": "The learned potential PET-MAD-S 1.6 cooled 6 melts of about 102 atoms (starting temperature 4300 to 4500 K) at 94 to 99 K/ps, with its pressure corrected to DFT's, to 45% of their starting temperature, and then to 300 K in a few ps. r²SCAN+rVV10 then relaxed each glass's atoms and volume at 0 K. Springs kept the hot anions from pairing. So fast a quench leaves more disorder than a real glass has, and the composition may really crystallise or unmix. VASP then calculated the cells in r²SCAN+rVV10 at one k-point, without spin. A cell counts as relaxed if no force is over 0.15 eV/Å. A learned potential proposes how the ions follow a strain or a field, and directions in which it slides are pinned. That can leave one cell's modulus a fifth too high. The moduli are Voigt's averages, an upper bound. Neighbours are counted within 1.32 times the cation's usual distance to its three nearest anions, and their means are over the cations. The mean bond length averages each kind of bond's median. The formation energy is from the elements' crystals and molecules, whose runs had their own cutoff and k-meshes, with no correction. The electrons' responses are plain r²SCAN's. The spectrum is of independent electrons on a finer mesh, with the empty bands raised by HSE06's shift. Tauc's line is fitted where α is 30,000 to 200,000 per cm, and no gap is given where it ends well below the cells' lowest transitions. The index is at 633 nm, from ε∞ in a finite field, with that spectrum's dispersion.", "check_against_measurements": {"summary": "Against measurements on dense films and bulk glasses of oxides and oxynitrides, this method's mean error, and its root-mean-square error in a change, were: density 1% low and 5% (45 cases); Young's modulus 18% low and 21% (29 cases); index 1% high and 3% (34 cases); dielectric constant κ 3% low and 37% (76 cases); Tauc gap 13% low and 23% (31 cases, and 1 with no value). Over amorphous materials of all sorts, they were 1% high and 2% for 50 bond lengths, and 1% high and 13% for 53 coordination numbers. No formation energy or thermal conductivity was compared.", "properties": {"density": {"bar": "met", "least_change_taken_as_resolved": "12%"}, "Young's modulus": {"bar": "missed, with an error in a change of 21% (23% among films), against a bar of 11% and 64% for predicting no change", "least_change_taken_as_resolved": "26%"}, "refractive index": {"bar": "missed, with an error in a change of 4.1% among films, against a bar of 3.5% and 19% for predicting no change", "least_change_taken_as_resolved": "7%"}, "dielectric constant κ": {"bar": "missed, with an error in a change of 37% (45% among films), against a bar of 15% and 90% for predicting no change", "least_change_taken_as_resolved": "57%"}, "Tauc gap": {"bar": "missed, with an error in a change of 23%, against a bar of 9% and 39% for predicting no change", "least_change_taken_as_resolved": "26%"}, "mean bond length": {"bar": "missed, with an error in a change of 2.7% among films, against a bar of 2% and 22% for predicting no change", "least_change_taken_as_resolved": "4%"}, "mean coordination number": {"bar": "missed, with an error in a change of 13% (15% among films), against a bar of 10% and 69% for predicting no change", "least_change_taken_as_resolved": "17%"}}}, "density_g_per_cm3": {"mean": 7.065, "standard_error": 0.077, "cells": 6}, "youngs_modulus_gpa": {"mean": 92.36, "standard_error": 4.454, "cells": 6}, "refractive_index": {"mean": 1.92, "standard_error": 0.016, "cells": 4}, "static_dielectric_constant": {"mean": 14.821, "standard_error": 0.833, "cells": 4}, "tauc_gap_ev": {"mean": 5.368, "standard_error": 0.052, "cells": 4}, "mean_coordination": {"mean": 6.204, "standard_error": 0.044, "cells": 6}, "mean_bond_length_angstrom": {"mean": 2.312, "standard_error": 0.006, "cells": 6}, "formation_energy_ev_per_atom": {"mean": -3.552, "standard_error": 0.007, "cells": 6}, "reuss_lower_bound_on_youngs_modulus_gpa": 81.832, "neighbours": {"Hf": {"O": {"number": 5.795, "median_distance_angstrom": 2.073}}, "O": {"Hf": {"number": 2.056, "median_distance_angstrom": 2.073}, "Sr": {"number": 1.946, "median_distance_angstrom": 2.565}}, "Sr": {"O": {"number": 6.704, "median_distance_angstrom": 2.565}}}, "spectrum": {"note": "Near and below the gap it includes the defect states that so fast a quench leaves.", "photon_energy_ev": [4.4, 4.9, 5.4, 5.9, 6.4, 6.9, 7.4, 7.9, 8.4], "epsilon_2": [0.0, 0.007, 0.061, 0.294, 0.907, 2.008, 3.289, 4.283, 4.606]}, "notes_on_the_results": {"remarks": ["HSE06's highest filled and lowest empty levels at Γ, which may be a defect's, lie 5.30, 5.03, 4.90, 4.66 eV apart in the cells. It puts the six levels on each side of the gap 1.06 eV further apart, on average, than r²SCAN does.", "Tauc's line is fitted to the cells' mean r²SCAN spectrum of independent electrons, raised by that much, where α is 30,000 to 200,000 cm⁻¹. α first reaches 10,000 cm⁻¹ at 5.50 eV and 100,000 cm⁻¹ at 6.35 eV.", "The cells' own indices are 1.961, 1.908, 1.887, 1.924, and those cells' mean density is 7.052 g/cm³."]}, "run_times": ["melt and quench on the learned potential PET-MAD-S 1.6 (with VASP's single points, to correct its pressure), 6 runs (102 atoms): 7,573 to 14,266 s each on 4 vCPUs (AMD EPYC).", "r²SCAN+rVV10 relaxation in VASP, 6 runs (102 atoms): 476 to 3,308 s each on 16 vCPUs (AMD EPYC, Intel Xeon).", "r²SCAN response to a field in VASP, 4 runs (102 atoms): 939 to 2,417 s each on 16 vCPUs (AMD EPYC, Intel Xeon).", "r²SCAN+rVV10 force constants in VASP, 4 runs (102 atoms): 821 to 1,479 s each on 16 vCPUs (AMD EPYC).", "r²SCAN+rVV10 elastic constants in VASP, 6 runs (102 atoms): 1,152 to 2,252 s each on 16 vCPUs (AMD EPYC).", "HSE06 levels in VASP, 4 runs (102 atoms): 318 to 420 s each on 16 vCPUs (AMD EPYC).", "r²SCAN optical spectrum in VASP, 4 runs (102 atoms): 545 to 1,596 s each on 16 vCPUs (AMD EPYC, Intel Xeon)."]}